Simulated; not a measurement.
{"formula": "BaBi2S4", "space_group": "P-6", "property": "band gap", "method": {"name": "HSE06, without phonons or spin–orbit coupling, but for the values that name the coupling", "program": "dft", "known_error": "In our tests on 56 compounds of Tl, Pb or Bi, HSE06 without spin–orbit coupling missed the measured gap by 0.5 eV on average, and was usually too wide."}, "notes": ["HSE06's band edges were sought on its k-mesh, at points where the ground state's bands lie at or near their edges, and where its own levels pointed to a narrower gap. So a place that symmetry doesn't fix is usually taken from those bands, and is only rough.", "The change that spin–orbit coupling makes to the gap is from HSE06 made self-consistent with it.", "HSE06's band edges weren't searched for again with the coupling, so its gap with that may really be narrower.", "In our tests on 16 gaps under 4 eV, HSE06 with the coupling was 0.2 eV narrower than measured on average, and it can be 1 eV narrower in an ionic crystal.", "Coordinates of k are in the reciprocal axes of the conventional cell."], "caution": "The crystal's structure or ground state is in some doubt; see the notes after the results.", "values": {"band_gap_eV": 1.84, "gap_type": "indirect, but nearly direct", "valence_top_at": "near k = (0, 0, 0.37)", "conduction_bottom_at": "M", "least_direct_gap_eV": 1.86, "least_direct_gap_at": "M", "band_gap_with_spin_orbit_eV": 1.29, "least_direct_gap_with_spin_orbit_eV": 1.31}, "structure": {"cell": {"a": 21.757, "c": 4.137}, "sites": [["Ba", "1a", 0, 0, 0], ["Ba", "1c", "1/3", "2/3", 0], ["Ba", "1f", "2/3", "1/3", 0.5], ["Ba", "3j", 0.0965, 0.2524, 0], ["Ba", "3k", 0.5121, 0.4272, 0.5], ["Bi", "3j", 0.1341, 0.4757, 0], ["Bi", "3j", 0.3017, 0.2924, 0], ["Bi", "3j", 0.4494, 0.2264, 0], ["Bi", "3k", 0.1371, 0.6716, 0.5], ["Bi", "3k", 0.2174, 0.1053, 0.5], ["Bi", "3k", 0.3672, 0.0411, 0.5], ["S", "3j", 0.0308, 0.5999, 0], ["S", "3j", 0.1694, 0.1514, 0], ["S", "3j", 0.2291, 0.7336, 0], ["S", "3j", 0.2904, 0.0649, 0], ["S", "3j", 0.4397, 0.0178, 0], ["S", "3j", 0.56, 0.3491, 0], ["S", "3k", 0.0178, 0.1246, 0.5], ["S", "3k", 0.0883, 0.7702, 0.5], ["S", "3k", 0.0988, 0.3715, 0.5], ["S", "3k", 0.1912, 0.578, 0.5], ["S", "3k", 0.3754, 0.2653, 0.5], ["S", "3k", 0.4985, 0.1824, 0.5]], "relaxed_in": "r²SCAN+rVV10", "starting_structure": "a calculated one from the Materials Project"}, "ground_state": {"method": "r²SCAN+rVV10", "program": "dft", "energy_above_hull_meV_per_atom": 0, "band_gap_eV": 1.51, "band_gap_with_spin_orbit_eV": 1.01, "magnetic_order": "none"}, "notes_on_the_results": {"notes": ["The remaining notes are on the crystal's structure and ground state.", "The ground state's band edges weren't searched for again with spin–orbit coupling, so its gap with that may be too wide."]}, "run_times": {"this_property": ["HSE06 single point with band energies, 2 runs (63 atoms, 4 k-points): 2.8 min (bands at 3 k-points) and 2.8 min (bands at 2 k-points) on 32 vCPUs.", "HSE06+SOC single point with band energies (63 atoms, 4 k-points, bands at 2 k-points): 18 min on 32 vCPUs (AMD EPYC).", "Together these used 13 vCPU-hours."]}}